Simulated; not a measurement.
{"formula": "C17H18ClNO", "space_group": "P-1", "property": "spin–orbit splittings at the band edges", "method": {"name": "r²SCAN with spin–orbit coupling", "program": "dft", "known_error": "In our tests on 11 semiconductors with no atom heavier than tellurium, r²SCAN's split-off energies were typically 5% under the measured ones (in Carrier and Wei, arXiv:cond-mat/0403409), while its gaps are usually too narrow, and its spin splittings have had only one test against measurement (Sakano et al., arXiv:1205.3005)."}, "notes": ["The bands, and so the gap, were made self-consistent with spin–orbit coupling, with no atom moved.", "The crystal has an inversion, which with time reversal keeps every level twofold, so no band's spins are split.", "Coordinates of k are in the reciprocal axes of the conventional cell.", "The remaining notes are on the crystal's structure and ground state.", "In a crystal of molecules, the gap in r²SCAN+rVV10 was typically 35 to 45% narrower than by G₀W₀ in our tests."], "values": {"r²SCAN_gap_without_the_coupling_eV": 3.37, "r²SCAN_gap_with_the_coupling_eV": 3.37, "valence_top_at": "zone-boundary point k = (0.5, 0.5, 0.5)", "conduction_bottom_at": "near k = (−0.21, 0.08, 0.17)", "valence_spin_splitting_meV": 0, "valence_spin_splitting_coefficient_α_eV_Å": 0, "conduction_spin_splitting_meV": 0, "conduction_spin_splitting_coefficient_α_eV_Å": 0}, "structure": {"cell": {"a": 8.159, "b": 8.998, "c": 10.036, "alpha": 83.77, "beta": 89.72, "gamma": 75.25}, "sites": [["C", "2i", 0.0176, 0.2508, 0.0333], ["C", "2i", 0.0112, 0.0782, 0.2355], ["C", "2i", 0.0845, 0.1139, 0.1152], ["C", "2i", 0.1344, 0.8189, 0.7262], ["C", "2i", 0.1284, 0.6474, 0.9278], ["C", "2i", 0.1739, 0.2255, 0.4892], ["C", "2i", 0.2045, 0.6833, 0.8086], ["C", "2i", 0.2391, 0.4278, 0.6188], ["C", "2i", 0.2992, 0.2582, 0.5874], ["C", "2i", 0.3094, 0.1488, 0.7166], ["C", "2i", 0.3617, 0.5229, 0.2377], ["C", "2i", 0.377, 0.4702, 0.6894], ["C", "2i", 0.3901, 0.7206, 0.4018], ["C", "2i", 0.4508, 0.598, 0.3193], ["C", "2i", 0.4614, 0.2977, 0.0903], ["C", "2i", 0.4746, 0.2319, 0.5231], ["C", "2i", 0.48, 0.412, 0.1813], ["H", "2i", 0.0467, 0.2452, 0.5302], ["H", "2i", 0.0772, 0.276, 0.9398], ["H", "2i", 0.0681, -0.028, 0.2984], ["H", "2i", 0.1242, 0.4435, 0.6785], ["H", "2i", 0.1918, 0.8426, 0.6312], ["H", "2i", 0.167, 0.2991, 0.3941], ["H", "2i", 0.183, 0.1563, 0.7563], ["H", "2i", 0.2127, 0.1051, 0.4675], ["H", "2i", 0.1852, 0.5413, 0.9906], ["H", "2i", 0.2038, 0.5047, 0.525], ["H", "2i", 0.226, 0.548, 0.224], ["H", "2i", 0.3278, 0.3011, 0.0788], ["H", "2i", 0.3622, 0.029, 0.6969], ["H", "2i", 0.3891, 0.1737, 0.7939], ["H", "2i", 0.4605, 0.2984, 0.4235], ["H", "2i", 0.4725, 0.8201, 0.8696], ["H", "2i", 0.4765, 0.8897, 0.4926], ["H", "2i", 0.512, 0.3203, -0.009], ["O", "2i", 0.2384, 0.7812, 0.416], ["N", "2i", 0.3599, 0.5822, 0.7732], ["Cl", "2i", 0.2643, 0.9836, 0.0659]], "relaxed_in": "r²SCAN+rVV10", "starting_structure": "a measured one from the Crystallography Open Database"}, "ground_state": {"method": "r²SCAN+rVV10", "program": "dft", "energy_above_hull_meV_per_atom": 179, "magnetic_order": "none"}, "notes_on_the_results": {"notes": ["Without the coupling, neither edge is a threefold level that lies clear of the other bands, so no split-off energy is given.", "The remaining notes are on the crystal's structure and ground state.", "Its volume ends 7% smaller and its cell's c ends 7% shorter than in the measured structure from which it began. The calculation leaves out thermal and zero-point expansion."]}, "run_times": {"this_property": ["r²SCAN single point, 2 runs (76 atoms): 16 s (18 k-points) and 20 s (64 k-points) on 16 vCPUs.", "r²SCAN single point with band energies, 2 runs (76 atoms, 18 k-points): 18 s (bands at 67 k-points) and 23 s (bands at 69 k-points) on 16 vCPUs (AMD EPYC).", "r²SCAN+SOC single point with band energies (76 atoms, 18 k-points, with a search for the band edges over many further k-points): 38 s on 16 vCPUs (AMD EPYC).", "Together these used 31 vCPU-minutes."]}}